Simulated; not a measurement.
{"formula": "SrLa2O4", "space_group": "Fd-3m", "property": "point defect", "of": {"defect": "La on Sr's site"}, "method": {"name": "r²SCAN supercell at one k-point, searched from several starting structures in PBEsol, corrected for its size, and set against HSE06's band edges", "program": "VASP 6.6.1, with our DFT code for the band edges and the permittivity, and pydefect 0.10.1 for the correction"}, "notes": ["Charges from +1 to −1 were calculated, in a supercell of 56 atoms whose images lie 10.3 Å apart. There, at one mean-value k-point, away from Γ, VASP relaxed ten defect structures with PBEsol, and then, with r²SCAN, the best at each charge that the defect held. A relaxation stops, often at its first step in the second functional, once it is predicted to gain under 4 meV more in the first or 8 meV in the second, and that gain is counted. One that runs out of steps may have up to 50 meV left. The size correction (after Kumagai and Oba) uses a static permittivity of 16.8.", "The remaining notes are on the crystal's structure and ground state.", "The gap in r²SCAN is typically 20 to 30% too narrow, by our tests."], "caution": "Some of these results are doubtful; see the notes after them.", "values": {"host_band_gap_eV": 5.14, "stable_charges": [1, 0], "further_charges_may_be_stable": true, "transition_levels": [{"charges": "+1/0", "above_valence_band_eV": null, "below_conduction_band_eV": null}], "formation_energy_with_fermi_level_at_valence_band_top_eV": {"+1": -4.13, "0": null, "-1": 6.08}, "formation_energy_with_fermi_level_in_mid_gap_eV": -1.56, "growth_for_these_energies": {"favours_the_defect": "most", "chemical_potentials_from_elements_at_0_K_eV": {"La": -0.28, "Sr": 0.0}, "in_equilibrium_with": ["the phases into which the crystal would decompose, in its place", "elemental Sr", "solid La₂O₃ from the Materials Project", "solid SrO from the Materials Project"]}, "opposite_growth": {"chemical_potentials_from_elements_at_0_K_eV": {"La": -7.56, "Sr": -4.85}, "in_equilibrium_with": ["the phases into which the crystal would decompose, in its place", "O₂ gas at 1000 K and 1 bar", "solid La₂O₃ from the Materials Project", "solid SrO from the Materials Project"], "adds_to_formation_energy_eV": 2.42}, "unpaired_electrons": {"+1": 0, "0": 1}}, "structure": {"origin_choice": 2, "cell": {"a": 10.321}, "sites": [["Sr", "8a", 0.125, 0.125, 0.125], ["La", "16d", 0.5, 0.5, 0.5], ["O", "32e", 0.264, 0.264, 0.264]], "relaxed_in": "r²SCAN", "starting_structure": "a calculated one from the Materials Project"}, "ground_state": {"method": "r²SCAN", "program": "our DFT code", "energy_above_hull_meV_per_atom": 72, "magnetic_order": "none"}, "notes_on_the_results": {"notes": ["Aligned by the mean electrostatic potential, HSE06's valence-band top lies 0.67 eV below r²SCAN's, and its conduction-band bottom 0.19 eV above r²SCAN's, whose gap is 4.28 eV with the supercell's settings. Unless it is said below, a deep level stays put while those edges move, so its depth changes by that edge's shift.", "It isn't known whether the defect can turn negative.", "At a charge of +1, it has 4 O at 2.35 Å, where Sr had 4 O at 2.48 Å. At a charge of 0 the defect has the localised electron. 78% of its orbital is on one La. The La's 4 bonds to O, of 2.35 Å, lengthen by 0.08 Å.", "These energies put the crystal 72 meV per atom above its competing phases of other formulas, so it is taken as level with them, which narrows the chemical potentials' range or fixes them.", "The following capture's numbers are only for information, and aren't settled, since the energy of one of its two charges isn't. At a charge of 0 the defect can capture a hole from the valence-band top, which frees 4.45 eV. The atoms then move, by 1.3 amu^½ Å in mass-weighted distance, and give 0.73 eV to phonons, so the emission peaks at 3.72 eV. Of that relaxation, 0.40 eV is the correction for the cell's size, mostly for the ions' polarisation beyond it. The motion and its forces are only those within the cell. By the forces that set off that motion, the phonons' mean energy is 57 meV, and so the Huang–Rhys factor is 13. That makes the band 0.48 eV wide at half its height in the cold, and 0.54 eV at 300 K. The two states' parabolas cross 4.8 eV up, which is the classical barrier to capture without light. Any error in HSE06's gap passes into these energies.", "Where La has a partly filled d or f shell, its levels are less sure, since r²SCAN misplaces such a shell. Much of the conduction-band bottom lies on La, whose 4f levels r²SCAN misplaces, so the defect's levels are less sure than usual. At a charge of −1 the extra electrons spread widely from each of the search's usual starting structures that settled in PBEsol, whose conduction band lies too low. So three distorted starting structures were relaxed again at a k-point where that band lies 0.56 eV higher. The lowest structure that kept those electrons localised was relaxed in r²SCAN at the usual k-point, and kept them there too.", "At a charge of 0 the electron settles on La, whose empty 4f levels r²SCAN puts too low, so that charge's energy and levels aren't settled.", "These numbers aren't settled, and are only for information. With the Fermi level at the valence-band top, the formation energy came out at 0.32 eV at a charge of 0. A localised carrier's energy is from an orbital of the distorted cell without it, and moves with its band edge from r²SCAN to HSE06. Counted from the valence-band top, the runs put the level (+1/0) at 4.45 eV.", "O₂ is taken as no richer than at 1000 K and 1 bar, and all else is at 0 K. With the Fermi level less than 4.13 eV above the valence-band top its energy is below zero, so it would form until it had pushed the Fermi level back. No growth is in equilibrium with so unstable a crystal. Its own atoms' chemical potentials are on average 0.07 eV higher than those that are used, and one element's may be many times that, which would shift the formation energies, but not the levels.", "Only the nearest neighbours are listed, so longer bonds may be left out. HSE06 often makes so wide a gap too narrow, by a few tenths of an eV or, in the widest, by over 2 eV, so levels may lie further from one edge or both than is given, and one just inside the true gap may be missed. The edges' error also passes into the formation energies of charged states, and of those with a shallow or localised carrier.", "The remaining notes are on the crystal's structure and ground state.", "Another structure of this formula, one from the Materials Project in space group Pnma, lies 30 meV per atom below the crystal."], "on_the_method": {"known_error": "This sort of defect wasn't checked systematically, but donors' levels deeper than 0.1 eV were 0.4 eV from measured ones on average, and anion vacancies' 0.6 eV; formation energies were 0.5 eV off for Schottky and Frenkel pairs, nearly all in halides, and a like calculation of neutral oxygen vacancies was 0.8 eV off."}}, "run_times": {"this_property": ["Our DFT code, r²SCAN single point (14 atoms, 4×4×4 k-mesh): 8 s on 4 vCPUs (AMD EPYC).", "Our DFT code, HSE06 single point with band energies (14 atoms, 3×3×3 k-mesh, bands at 2 k-points): 36 s on 16 vCPUs (AMD EPYC).", "Our DFT code, r²SCAN single point with band energies (14 atoms, 4×4×4 k-mesh, bands at 4 k-points): 10 s on 4 vCPUs (AMD EPYC).", "Our DFT code, r²SCAN DFPT Γ-point phonons, permittivity and Born charges with their ground state (14 atoms, 4×4×4 k-mesh, further k-points of its own for the field's response): 31 s on 16 vCPUs (AMD EPYC).", "pydefect, finite-size charge corrections, 17 runs: 2 to 5 s each on 4 vCPUs (AMD EPYC), summing to 53 s.", "Its runs, timed or not, include those on the perfect crystal, and any on an element, but not those behind its hull of competing phases."]}}